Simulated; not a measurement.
{"formula": "BaCoZnP", "space_group": "P4/nmm", "property": "magnetic ground state among collinear orders", "method": {"name": "r²SCAN+rVV10", "program": "dft", "known_error": "On metals of V to Ni other than oxides and halides in our tests, it told rightly whether a magnet has a net moment or is an antiferromagnet in 82 of 96, made strong magnets' net moments 14% too large on average, and gave moments to 13 of 22 that have no magnetic order. Its competing phases and elements may have used any of our builds. Put on one zero, their energies agreed within 0.13 meV per atom in nine of ten, but about one magnetic run in fifty ended in another state."}, "notes": ["The moments are spins alone, and a site's is that within a sphere whose radius is about 0.4 of its atom's shortest bond.", "The polarisation is averaged over about 0.1 eV.", "Moments that are too large can reverse the polarisation's sign, as they do in iron.", "r²SCAN puts the magnetic metals Cr, Fe and Co too low in energy beside many of their compounds, so one that has been made can seem unstable, most of all where that element is among its competing phases.", "In our tests, without rVV10, r²SCAN made most magnetic metals' net moments too large, a few by over half. A weak moment can be several times too large, and even a large one may not be real."], "caution": "Some of these results are doubtful; see the notes after them.", "values": {"magnetic_order": "ferromagnetic", "kind_of_order_is_decided_in_this_method": false, "net_moment_μB_per_formula_unit": 0.5, "magnetisation_T": 0.067, "site_moments_μB": {"Co": 0.54}, "spin_polarisation_at_fermi_level_percent": 24, "list_of_orders": [{"order": "spins opposed in none of the Co–Co pairs at 2.66 Å and all at 12.08 Å", "energy_meV_per_magnetic_atom": -0.9}, {"order": "spins opposed in none of the Co–Co pairs at 2.66 Å and half at 12.08 Å", "energy_meV_per_magnetic_atom": 0.0}, {"order": "parallel spins", "energy_meV_per_magnetic_atom": 0}, {"order": "spins opposed in half of the Co–Co pairs at 2.66 Å and all at 12.08 Å", "energy_meV_per_magnetic_atom": 22}]}, "structure": {"origin_choice": 2, "cell": {"a": 3.781, "c": 11.997}, "sites": [["Ba", "2c", 0.25, 0.25, 0.2416], ["Co", "2a", 0.75, 0.25, 0], ["Zn", "2b", 0.75, 0.25, 0.5], ["P", "2c", 0.25, 0.25, 0.9061]], "relaxed_in": "r²SCAN+rVV10", "starting_structure": "a calculated one from the Alexandria database"}, "ground_state": {"method": "r²SCAN+rVV10", "program": "dft", "energy_above_hull_meV_per_atom": 142}, "notes_on_the_results": {"notes": ["By their coarse meshes of k-points, the list's energies can be several meV off.", "In a separate calculation of its elastic constants at 0 K, a strain lowered the structure's energy, so it came out mechanically unstable. These values are for it undistorted.", "The magnetic order is undecided, since the lowest states are too close to rank with confidence. One of them has opposed spins and no net moment, and the values are for another.", "No state is clearly lower than this one, of those found from 13 collinear starts. The list's distances and energies, per Co, are from rougher runs with fewer k-points, on the structure relaxed from parallel spins. With the two compared states relaxed and with the full k-points, the best other state lies 0.2 meV per Co lower. That is so slight that parallel spins are shown by convention. The list leaves out further states, from +23 up."]}}